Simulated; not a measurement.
{"series": "The step along [01-1] (that of faces tilted towards (111)) between (211) terraces, on the (533) faces of bcc crystals", "what_changes": "the crystal", "about": "These values are gathered from the members' own records, and the series may have further members that aren't given here. A pair of members is compared in the methods that have both. The methods disagree on it if two put it in opposite orders, each by more than any stated margin, and it's otherwise too close to tell if one is within that margin. Signs are counted likewise. A percentage is null where the mean size is within the margin. Agreement between methods doesn't show that they're right.", "quantities": [{"quantity": "the step's energy, in meV/Å", "methods_and_checks": ["Single points in VASP on PBEsol's structures, each stretched to the method's own bulk lattice, at 0 K and with no reconstruction. The slabs are about 18 Å thick, with 0.3 eV of smearing. The method missed our check against 13 measured step energies: r²SCAN+rVV10 was within 20% on Cu, Ag, Pt and Pb, but far off on TiN(111) and Nb(110). Its dipoles were 28% and 76% under two measured ones."], "members": [{"member": "Mo", "note": "A numerical check moves PBEsol's 344 meV by 45 meV, so the values may be off by about as much. The thinner slab moves PBEsol's dipole of 0.109 debye by 0.040, so the dipoles are only rough.", "r²SCAN+rVV10": 81.1, "PBEsol": 77.8, "RPBE": 68.6, "LDA": 79.9}, {"member": "W", "note": "A numerical check moves PBEsol's 405 meV by 123 meV, so the values may be off by about as much. In r²SCAN+rVV10, spin lowers the thinner slab by 18 meV for each period of step, so that method's values, which are without spin, aren't of its lowest state. The other methods weren't tried with spin. The thinner slab moves PBEsol's dipole of 0.164 debye by 0.047, so the dipoles are only rough.", "r²SCAN+rVV10": 97.8, "PBEsol": 90.6, "RPBE": 81.3, "LDA": 91.8}], "agreement": {"margin": 3.0, "all methods": {"on_each_member's_sign": {"agree": 2, "disagree": 0}, "on_each_pair's_order": {"agree": 1, "disagree": 0}}, "PBEsol against r²SCAN+rVV10": {"on_each_member's_sign": {"agree": 2, "disagree": 0}, "on_each_pair's_order": {"agree": 1, "disagree": 0}, "mean_difference": -5.25, "mean_absolute_difference_as_percent_of_the_mean_size": 5.9, "mean_absolute_difference_in_changes_between_members_as_percent_of_their_mean_size": 23.4}, "RPBE against r²SCAN+rVV10": {"on_each_member's_sign": {"agree": 2, "disagree": 0}, "on_each_pair's_order": {"agree": 1, "disagree": 0}, "mean_difference": -14.5, "mean_absolute_difference_as_percent_of_the_mean_size": 16.2, "mean_absolute_difference_in_changes_between_members_as_percent_of_their_mean_size": 24.0}, "LDA against r²SCAN+rVV10": {"on_each_member's_sign": {"agree": 2, "disagree": 0}, "on_each_pair's_order": {"agree": 1, "disagree": 0}, "mean_difference": -3.6, "mean_absolute_difference_as_percent_of_the_mean_size": 4.0, "mean_absolute_difference_in_changes_between_members_as_percent_of_their_mean_size": 28.7}}}, {"quantity": "the step's dipole, in debye for each period", "methods_and_checks": ["Single points in VASP on PBEsol's structures, each stretched to the method's own bulk lattice, at 0 K and with no reconstruction. The slabs are about 18 Å thick, with 0.3 eV of smearing. The method missed our check against 13 measured step energies: r²SCAN+rVV10 was within 20% on Cu, Ag, Pt and Pb, but far off on TiN(111) and Nb(110). Its dipoles were 28% and 76% under two measured ones."], "members": [{"member": "Mo", "note": "A numerical check moves PBEsol's 344 meV by 45 meV, so the values may be off by about as much. The thinner slab moves PBEsol's dipole of 0.109 debye by 0.040, so the dipoles are only rough.", "r²SCAN+rVV10": 0.114, "PBEsol": 0.109, "RPBE": 0.104, "LDA": 0.105}, {"member": "W", "note": "A numerical check moves PBEsol's 405 meV by 123 meV, so the values may be off by about as much. In r²SCAN+rVV10, spin lowers the thinner slab by 18 meV for each period of step, so that method's values, which are without spin, aren't of its lowest state. The other methods weren't tried with spin. The thinner slab moves PBEsol's dipole of 0.164 debye by 0.047, so the dipoles are only rough.", "r²SCAN+rVV10": 0.167, "PBEsol": 0.164, "RPBE": 0.158, "LDA": 0.16}], "agreement": {"margin": 0.02, "all methods": {"on_each_member's_sign": {"agree": 2, "disagree": 0}, "on_each_pair's_order": {"agree": 1, "disagree": 0}}, "PBEsol against r²SCAN+rVV10": {"on_each_member's_sign": {"agree": 2, "disagree": 0}, "on_each_pair's_order": {"agree": 1, "disagree": 0}, "mean_difference": -0.004, "mean_absolute_difference_as_percent_of_the_mean_size": 2.8, "mean_absolute_difference_in_changes_between_members_as_percent_of_their_mean_size": 3.8}, "RPBE against r²SCAN+rVV10": {"on_each_member's_sign": {"agree": 2, "disagree": 0}, "on_each_pair's_order": {"agree": 1, "disagree": 0}, "mean_difference": -0.0095, "mean_absolute_difference_as_percent_of_the_mean_size": 6.8, "mean_absolute_difference_in_changes_between_members_as_percent_of_their_mean_size": 1.9}, "LDA against r²SCAN+rVV10": {"on_each_member's_sign": {"agree": 2, "disagree": 0}, "on_each_pair's_order": {"agree": 1, "disagree": 0}, "mean_difference": -0.008, "mean_absolute_difference_as_percent_of_the_mean_size": 5.7, "mean_absolute_difference_in_changes_between_members_as_percent_of_their_mean_size": 3.8}}}]}